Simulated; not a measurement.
{"formula": "SrPd", "space_group": "Cmcm", "property": "shifts of the vibrations at Γ with pressure", "method": {"name": "harmonic modes at Γ, from force constants by perturbation theory in r²SCAN, in cells with 2% less and more volume, with the shape and atoms relaxed", "program": "The DFT code, with our own scripts for the modes and their slopes", "known_error": "In our only test on a metal, Sb, the slope was nearly twice the measured one, while in 14 insulators without moments, half of 62 measured slopes, all under 10 cm⁻¹ per GPa, were met within 0.4."}, "notes": ["A Grüneisen parameter is −d ln ν/d ln V, and a slope is that times the frequency over the bulk modulus, both at zero pressure and 0 K.", "In our tests, two codes' Grüneisen parameters differed by up to 0.15 for lines above 170 cm⁻¹, and mostly by up to 0.4 for those from 90 to 150, and none under 90 was compared. For a line near 90 cm⁻¹ that pressure softens fast, they were −5.9 and −4.4.", "In our tests on 20 non-magnetic metals in r²SCAN, 1.5 times the k-points along each axis changed the highest line's Grüneisen parameter by 3% or less in 18, and by 10 and 14% in the other two.", "The k-points can move a metal's low modes far: in our tests a denser mesh raised one by half in one metal, and made a large imaginary one real in another."], "caution": "Some of these results are doubtful; see the notes after them.", "values": {"highest_mode_slope_cm-1_per_GPa": 4.1, "highest_mode_gruneisen_parameter": 1.2, "least_gruneisen_parameter_of_modes_from_50_cm-1": 0.4, "modes": [{"frequency_cm-1": 80, "symmetry": "B1g", "allowed_in": "Raman", "gruneisen_parameter": 0.4, "slope_cm-1_per_GPa": 0.7, "kinetic_energy_and_motion": "Pd 88%"}, {"frequency_cm-1": 93, "symmetry": "B1u", "allowed_in": "infrared", "gruneisen_parameter": 2.0, "slope_cm-1_per_GPa": 4.4, "kinetic_energy_and_motion": "Sr 55%, Pd 45%"}, {"frequency_cm-1": 97, "symmetry": "B2u", "allowed_in": "infrared", "gruneisen_parameter": 2.0, "slope_cm-1_per_GPa": 4.6, "kinetic_energy_and_motion": "Sr 55%, Pd 45%"}, {"frequency_cm-1": 100, "symmetry": "Ag", "allowed_in": "Raman", "gruneisen_parameter": 1.1, "slope_cm-1_per_GPa": 2.5, "kinetic_energy_and_motion": "Pd 94%"}, {"frequency_cm-1": 101, "symmetry": "B3g", "allowed_in": "Raman", "gruneisen_parameter": 0.7, "slope_cm-1_per_GPa": 1.6, "kinetic_energy_and_motion": "Sr 81%, Pd 19%"}, {"frequency_cm-1": 109, "symmetry": "B1g", "allowed_in": "Raman", "gruneisen_parameter": 1.6, "slope_cm-1_per_GPa": 4.1, "kinetic_energy_and_motion": "Sr 88%"}, {"frequency_cm-1": 113, "symmetry": "B3u", "allowed_in": "infrared", "gruneisen_parameter": 1.6, "slope_cm-1_per_GPa": 4.4, "kinetic_energy_and_motion": "Sr 55%, Pd 45%"}, {"frequency_cm-1": 139, "symmetry": "Ag", "allowed_in": "Raman", "gruneisen_parameter": 1.4, "slope_cm-1_per_GPa": 4.5, "kinetic_energy_and_motion": "Sr 94%"}, {"frequency_cm-1": 142, "symmetry": "B3g", "allowed_in": "Raman", "gruneisen_parameter": 1.2, "slope_cm-1_per_GPa": 4.1, "kinetic_energy_and_motion": "Pd 81%, Sr 19%"}], "bulk_modulus_GPa": 42, "percent_change_of_axes_for_1_percent_of_volume": {"a": 0.38, "b": 0.34, "c": 0.27}}, "structure": {"cell": {"a": 4.244, "b": 11.335, "c": 4.514}, "sites": [["Sr", "4c", 0, 0.139, 0.25], ["Pd", "4c", 0, 0.429, 0.25]], "relaxed_in": "r²SCAN", "starting_structure": "a calculated one from the Materials Project"}, "ground_state": {"method": "r²SCAN", "program": "dft", "energy_above_hull_meV_per_atom": 0, "magnetic_order": "none"}, "notes_on_the_results": {"notes": ["If it's really a metal, free electrons largely hide the infrared lines.", "A separate calculation of its harmonic spectrum, by frozen waves, found no imaginary mode at its own wavevectors."]}, "run_times": {"this_property": ["r²SCAN relaxation in a fixed cell, 6 runs (4 atoms, 1,944 k-points): from 9 s (1 step) to 20 s (4 steps) on 16 vCPUs (AMD EPYC), summing to 85 s.", "r²SCAN DFPT Γ-point phonons with their ground state, 3 runs (4 atoms, 1,944 k-points): 4.2 to 5.5 min each on 16 vCPUs, summing to 14 min.", "Together these used 4.2 vCPU-hours."]}}